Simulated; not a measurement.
{"formula": "FeSc2VO6", "space_group": "P1", "property": "lattice thermal conductivity", "of": {"temperature_K": 600}, "method": {"name": "the phonons' Boltzmann equation with three-phonon, four-phonon and isotope scattering but none by spins, and wave-like tunnelling between branches, on forces from r²SCAN+U", "program": "The DFT code, phono3py 4.13 and FourPhonon 1.3, with our own scripts for the force constants", "known_error": "Our test against measurement left out runs that failed such a check."}, "notes": ["The crystal is taken as perfectly ordered, and any mixing of its elements on one kind of site, as in a solid solution, would usually lower the conductivity, and greatly if their masses differ widely.", "The forces are those of the antiferromagnetic state that was calculated, at 0 K. Heat that the spins carry is left out, and so is their scattering of phonons. That scattering would lower the lattice's part, above all where the spins are disordered. In our test at 300 K, MnF₂, MnO and MnTe, and NiO and Fe₂O₃ with a U, came out at 0.7 to 1.4 times their measured conductivities, but Cr₂O₃ at 3.4 times.", "An element's sites are numbered in the order in which the structure lists them.", "Wavevectors q are in the reciprocal axes of the conventional cell.", "The remaining notes are on the crystal's structure and ground state.", "In our tests on oxides, the gap in r²SCAN with a U missed measured ones by 0.5 eV on average, and was about as often too wide as too narrow.", "r²SCAN+U can choose the wrong magnetic order, or give one to a crystal that really has none."], "caution": "Some of these results are doubtful; see the notes after them.", "values": {"conductivity_W_per_m_K": null}, "structure": {"cell": {"a": 5.151, "b": 5.219, "c": 5.519, "alpha": 117.47, "beta": 90.75, "gamma": 118.95}, "sites": [["Fe", "1a", 0, 0, 0], ["Sc", "1a", 0.2142, 0.4402, 0.6384], ["Sc", "1a", 0.7118, 0.4327, 0.1421], ["V", "1a", 0.5079, 0.0196, 0.5244], ["O", "1a", 0.1335, 0.5621, 0.3364], ["O", "1a", 0.3147, 0.2073, 0.8055], ["O", "1a", 0.3926, 0.1908, 0.3199], ["O", "1a", 0.6101, 0.9263, 0.8227], ["O", "1a", 0.7644, 0.9229, 0.3389], ["O", "1a", 0.8876, 0.4989, 0.8116]], "relaxed_in": "r²SCAN+U (U = 2.5 eV on Fe and 1 eV on V)", "starting_structure": "a calculated one from the Alexandria database"}, "ground_state": {"method": "r²SCAN+U", "program": "dft", "energy_above_hull_meV_per_atom": 49, "magnetic_order": "antiferromagnetic"}, "notes_on_the_results": {"notes": ["Those differ slightly, which adds to the error of any difference between the runs, and can by itself fail a check.", "The conductivity isn't settled, since the fitted force constants miss the cubic forces by 30.4%, where the limit is 25%. That is a failure of the fit, which in a magnet or a metal can come of the electrons changing their state as the atoms move.", "The solution itself came to 3.78 W/(m K), as a mean over directions. That and the figures below may be far off, and count as no values. The force constants were fitted to the forces in 138 randomly displaced supercells, with Born charges found by perturbation theory with PBEsol+U, on the crystal as relaxed in that, with a U of 3.5 eV on Fe and 2.4 eV on V.", "By direction, the solution came to 4.02 W/(m K) along a, 3.81 along b and 3.70 along c, and its principal values are 3.39, 3.78 and 4.18. The lowest lies 48° from the normal to b and c.", "The heat capacity is 3.51 MJ/(m³ K). In displacements as large as classical thermal motion's, the cubic forces are 23% of the harmonic ones. The strongest bonds set that figure, which says little of a loosely held atom. Over all the modes, most of which carry little heat, the phonons' widths are on average 5.0% of their frequencies. Four-phonon collisions make 9% of the scattering of those that carry the heat.", "Half of the heat is carried by phonons below 79 cm⁻¹, and nine tenths below 207, in a spectrum that reaches 731. Half is carried by free paths of over 15 nm, in modes that hold 0.60% of the heat capacity. Half is carried by phonons that are faster than 3.7 km/s, and half by those that live longer than 3.3 ps. These medians follow whichever modes still carry the heat, so more scattering can raise them.", "By frequency, in steps of 50 cm⁻¹ from zero, the shares of the heat are 20, 44, 20, 6, 4, 2 and 1%, with 4% above 350. By branch, counted from the lowest at each wavevector, the first 6 carry 26, 32, 25, 3, 2 and 2%, and the other 24 together 11%.", "These are the 8 modes with the largest shares of the heat on this mesh of 891 wavevectors, each with its number of equivalent wavevectors, its frequency, speed and lifetime, and their joint share: branch 3 at q = (0, 0, 1/9), ×2, 58 cm⁻¹, 7.1 km/s, 12 ps, 3.0%; branch 3 at q = (1/11, −1/9, 0), ×2, 68 cm⁻¹, 8.1 km/s, 8.1 ps, 2.8%; branch 3 at q = (1/11, 0, 0), ×2, 58 cm⁻¹, 8.1 km/s, 8.8 ps, 2.7%; branch 2 at q = (1/11, −1/9, 1/9), ×2, 39 cm⁻¹, 4.2 km/s, 22 ps, 1.9%; branch 2 at q = (1/11, 0, −1/9), ×2, 39 cm⁻¹, 4.0 km/s, 22 ps, 1.7%; branch 1 at q = (1/11, 0, −1/9), ×2, 34 cm⁻¹, 4.2 km/s, 18 ps, 1.6%; branch 2 at q = (0, 1/9, 0), ×2, 41 cm⁻¹, 4.2 km/s, 18 ps, 1.5%; branch 3 at q = (1/11, −1/9, 1/9), ×2, 73 cm⁻¹, 7.9 km/s, 4.9 ps, 1.5%. The modes nearest Γ also stand for the longer waves that the mesh misses, so their shares, and those of the lowest frequencies, depend on the mesh.", "It would be 8% higher without four-phonon scattering, the same with one isotope of each element, and the same by relaxation times. Tunnelling between modes gives 22% of it, or 0.83 W/(m K), which is left out of the shares of the heat above. Our own correction for the longest sound waves, which phono3py's mesh samples poorly, gives 12% of the conductivity. In grains of 100 nm, whose walls scatter every phonon, it is 3.16 W/(m K), or 84% as much. That includes 0.83 W/(m K) of tunnelling, which was calculated again with the walls' scattering added to the modes' widths. Of the heat in those grains, tunnelling aside, half is carried below 95 cm⁻¹ and nine tenths below 233, and the lowest three branches carry 79%. With tunnelling, the conductivity within such a grain is 3.34 W/(m K) along a, 3.23 along b and 3.09 along c. Tunnelling isn't calculated again for the mean values without four-phonon scattering and with one isotope of each element, but is held at 0.83 W/(m K).", "By the fitted force constants, the lowest optical mode at Γ is 160 cm⁻¹, with 58% of its kinetic energy on Fe, 20% on Sc (14% on Sc2) and 13% on O; and the lowest mode of the waves that double the cell, at q = (1/2, 0, 0), is 104 cm⁻¹, with 34% of its kinetic energy on Sc (21% on Sc2 and 13% on Sc1), 26% on O, 22% on Fe and 18% on V. A mode can be low because its atoms are heavy, so these shares needn't show which atom is held most loosely.", "At 600 K its phonons are strongly damped. Heat then also shifts their frequencies, which is left out, and can change the value by a third or more.", "A separate calculation of its harmonic spectrum, by frozen waves, found no imaginary mode at its own wavevectors."]}, "run_times": {"this_property": ["Drawing of randomly displaced supercells: 3 s on 4 vCPUs (AMD EPYC).", "r²SCAN+U single point, 143 runs (spin-polarised): from 32 s (60 atoms, 12 k-points) to 9.6 min (100 atoms, 2×2×2 k-mesh) on 16 vCPUs, summing to 5.5 h.", "r²SCAN+U single point, with its SCF unconverged, 2 runs (spin-polarised): 15 min (80 atoms, 12 k-points) and 19 min (100 atoms, 6 k-points) on 16 vCPUs (Intel Xeon).", "r²SCAN+U single point, 2 runs (spin-polarised): 13 min (80 atoms, 12 k-points) and 16 min (100 atoms, 6 k-points) on 32 vCPUs.", "r²SCAN+U single point (60 atoms, 12 k-points, spin-polarised): 21 min on 16 vCPUs (Intel Xeon).", "PBEsol+U single point, 4 runs (20 atoms, spin-polarised): from 17 s (24 k-points, light settings) to 40 s (48 k-points) on 4 vCPUs (Intel Xeon), summing to 1.9 min.", "PBEsol+U single point (20 atoms, 192 k-points, spin-polarised): 24 s on 16 vCPUs (Intel Xeon).", "PBEsol+U search for the lowest filling of the orbitals, 2 runs (20 atoms, 12 k-points, spin-polarised, light settings): 21 to 88 s each on 4 vCPUs (Intel Xeon).", "PBEsol+U relaxation (20 atoms, 48 k-points, spin-polarised, 9 steps): 35 s on 16 vCPUs (Intel Xeon).", "PBEsol+U single point with band energies, 2 runs (20 atoms, 192 k-points, spin-polarised): 33 s (bands at 31 k-points) and 69 s (bands at 134 k-points) on 16 vCPUs (Intel Xeon).", "PBEsol+U DFPT permittivity and Born charges with their ground state (20 atoms, 108 k-points, 144-point k-mesh for the field's response in a reduced basis, spin-polarised): 7.5 min on 16 vCPUs (Intel Xeon).", "phono3py and FourPhonon, phonon Boltzmann transport with three-phonon scattering and randomly sampled four-phonon processes, after a fit of force constants to given forces (10 atoms, 891 three-phonon q-points): 15 min on 16 vCPUs (Intel Xeon).", "Together these used 125 vCPU-hours."]}}